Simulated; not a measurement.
{"formula": "BaMoO4", "space_group": "I4_1/a", "property": "a calculation that gave no result", "of": "the paramagnet's gap, local moments and mass enhancement, from its d electrons' repulsion", "method": {"name": "DFT+DMFT, starting from the crystal as relaxed in r²SCAN", "program": "Quantum ESPRESSO 7.5", "settings": {"double_counting": "following", "bands": "pbesol", "kelvin": 600, "anion_u": true}, "in_general": "Dynamical mean-field theory solves open d shells' density–density repulsion by quantum Monte Carlo, without magnetic order, spin–orbit coupling or correlations between atoms. It starts from DFT, with a fixed U lowering anions' p levels. U is from linear response (±0.5 eV), and J 70% of the atom's. Gaps are mostly within 1 eV of measurement (Fe₂O₃'s is nearly doubled), γ within about threefold. Some Mott insulators stay metallic. This calculation starts from PBEsol's bands. In our tests its gaps on r²SCAN's and PBEsol's bands differed by up to about 0.8 eV, either way. On r²SCAN's its γ was lower in 9 of 10 metals, typically by 15%, and so further below measurement in 8. On r²SCAN's bands over a third of the high-spin oxides of Mn, Fe and Co didn't settle, and so got no values. On PBEsol's, the fluoride MnF₂'s gap is 2 to 4 eV too narrow. Quantum ESPRESSO gives the bands and U. TRIQS gives the orbitals and lattice sums, and w2dynamics the Monte Carlo, which TRIQS repeats. Our own scripts run the loop, fit the self-energy, and derive gaps, masses and γ."}, "notes": ["Its times may leave out other runs that it had begun."], "structure": {"origin_choice": 2, "cell": {"a": 5.615, "c": 12.761}, "sites": [["Ba", "4a", 0, 0.25, 0.125], ["Mo", "4b", 0, 0.25, 0.625], ["O", "16f", 0.1209, 0.0177, 0.7025]], "relaxed_in": "r²SCAN", "starting_structure": "a measured one from the Crystallography Open Database"}, "notes_on_the_results": {"notes": ["In PBEsol without spin, the d shell of Mo has under 0.25 states in the nearest 1.5 eV of the filled bands or of the empty ones. That is this method's cut-off, so it finds no open shell to correlate."]}, "run_times": {"this_calculation": ["Quantum ESPRESSO, PBEsol ground state with its orbital projections (12 atoms): 20 s on 16 vCPUs (Intel Xeon)."]}}